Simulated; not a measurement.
{"formula": "BaMg6Al3", "space_group": "P2_1/c", "property": "Bader charges", "method": {"name": "r²SCAN, with Bader's analysis of the density", "program": "our DFT code", "known_error": "In our tests on over 100 crystals, our DFT code's and VASP's mean charges of an element differed by 0.01 e in the median, and by about 0.3 e at most, in perchlorates, where our DFT code's match a calculation with all the electrons."}, "notes": ["Sites are numbered by element in the order of the structure's list, and are given only where an element's atoms differ by 0.05 e or more.", "A Bader charge is not an oxidation state: in a salt it's usually smaller, and in an alloy it also counts how the atoms share the space.", "Our own script averages the atoms' charges, and gives any maximum of the density on a bond between two like atoms of a non-metal or metalloid to those atoms.", "Electrons between the atoms, as in an electride, count as an atom's unless the density has a maximum there."], "structure": {"cell": {"a": 7.702, "b": 7.428, "c": 10.082, "beta": 123.49}, "sites": [["Ba", "2a", 0, 0, 0], ["Mg", "4e", 0.1271, 0.0579, 0.6772], ["Mg", "4e", 0.2964, 0.1377, 0.4545], ["Mg", "4e", 0.4672, 0.7034, 0.2072], ["Al", "2b", 0.5, 0, 0], ["Al", "4e", 0.2367, 0.7294, 0.8535]], "relaxed_in": "r²SCAN", "starting_structure": "a calculated one from the Alexandria database"}, "values": {"mean_charges_e": {"Ba": 1.03, "Mg": 0.92, "Al": -2.19}, "charges_of_unlike_sites_e": {"Mg1": 0.52, "Mg2": 1.08, "Mg3": 1.18, "Al1": -2.11, "Al2": -2.23}, "mean_basin_volumes_Å3": {"Ba": 29.2, "Mg": 13.9, "Al": 42.6}}, "ground_state": {"method": "r²SCAN", "program": "our DFT code", "energy_above_hull_meV_per_atom": 71, "magnetic_order": "none"}, "run_times": {"this_property": ["Our DFT code, r²SCAN single point with Bader charges (20 atoms, 200 k-points): 28 s on 16 vCPUs (AMD EPYC)."]}}